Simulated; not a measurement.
{"formula": "RhPtCuIn", "space_group": "F-43m", "property": "orbital make-up of the electronic states", "method": {"name": "r²SCAN, with Löwdin's projections of the states", "program": "our DFT code", "known_error": "In our tests on 61 crystals, our DFT code and VASP agreed within 0.05 eV on a centre and 1 point on a share nine times in ten, but another choice of orbitals often changes a share by 10 to 60% of itself, and typically moves a centre by 0.1 eV, or by 0.3 for an early metal's d and 0.7 for a metal's p."}, "notes": ["Our DFT code projects the states on free atoms' orbitals, made orthogonal by Löwdin's method, and our own script averages over energy, so counts and shares are approximate.", "A shell's centre is the mean energy of the middle 80% of its filled states, over all its element's atoms, and its marks are the means around their 10% and 90% points. Its count includes its share of the bonds, so a formally empty shell has one too.", "Energies are from the Fermi level, and states are counted down to −12 eV, or −17 for In 5s and In 5p. A shell may have gaps between its marks, so its centre is a mean and needn't be a level. Weight in a distant band can pull a mark far out, and the centre too.", "Densities of states are of both spins, and are converged to about 5%, except beside narrow peaks and in dips. Those at the Fermi level are averaged over about 0.1 eV, so beside a steep edge they take in its tail.", "The rest of the states lies in shells that aren't named, such as most elements' outer s, or in no orbital, as between the atoms. Most metals' empty p shells aren't projected on, so their neighbours' counts and shares take in part of that weight.", "These states are calculated without spin–orbit coupling, which would split In 5p and Pt 5d."], "values": {"filled_shells": {"Rh 4d": {"electrons_per_atom": 8.5, "centre_eV": -1.93, "lower_mark_eV": -4.3, "upper_mark_eV": -0.5}, "Pt 5d": {"electrons_per_atom": 9.1, "centre_eV": -3.21, "lower_mark_eV": -4.9, "upper_mark_eV": -1.1}, "Cu 3d": {"electrons_per_atom": 9.7, "centre_eV": -2.2, "lower_mark_eV": -3.8, "upper_mark_eV": -0.9}, "In 5s": {"electrons_per_atom": 1.1, "centre_eV": -6.57, "lower_mark_eV": -8.5, "upper_mark_eV": -2.0}, "In 5p": {"electrons_per_atom": 2.2, "centre_eV": -3.96, "lower_mark_eV": -6.5, "upper_mark_eV": -1.2}}, "states_at_the_fermi_level_per_eV_per_atom": 0.25, "mean_states_per_eV_per_atom_in_ranges_from_the_fermi_level": {"−1.5 to 0 eV": 1.26, "−0.3 to 0 eV": 0.48, "0 to 0.3 eV": 0.18, "0 to 1.5 eV": 0.32}, "shares_at_the_fermi_level_percent": {"Rh 4d": 45, "Pt 5d": 17, "Cu 3d": 14, "In 5p": 12, "In 5s": 3, "the rest": 10}, "states_at_the_fermi_level_per_eV_per_atom_of_its_element": {"Rh 4d": 0.45, "Pt 5d": 0.17, "Cu 3d": 0.14, "In 5s": 0.027, "In 5p": 0.12}}, "structure": {"cell": {"a": 6.215}, "sites": [["Rh", "4a", 0, 0, 0], ["Pt", "4b", 0.5, 0.5, 0.5], ["Cu", "4c", 0.25, 0.25, 0.25], ["In", "4d", 0.75, 0.75, 0.75]], "relaxed_in": "r²SCAN", "starting_structure": "a calculated one from the Alexandria database"}, "ground_state": {"method": "r²SCAN", "program": "our DFT code", "energy_above_hull_meV_per_atom": 25, "magnetic_order": "none"}, "notes_on_the_results": {"notes": ["Within 1.5 eV of the Fermi level the density of states, per eV and atom and averaged over about 0.1 eV, is highest (3.09) at the lower end of that range. Within 1.5 eV of the Fermi level it is lowest (0.17) at +0.30 eV."]}, "run_times": {"this_property": ["Our DFT code, r²SCAN single point with density of states (4 atoms, 10×10×10 k-mesh, 18×18×18 k-mesh for the density of states): 20 s on 4 vCPUs (AMD EPYC)."]}}